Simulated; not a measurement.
{"formula": "InAl2P3", "space_group": "Cc", "property": "point defect", "of": {"defect": "P on In's site"}, "method": {"name": "DD-RSH-CAM supercell at one k-point, with the atoms held where r²SCAN left them after a search in PBEsol, and corrected for its size", "program": "VASP 6.6.1, with our DFT code for the band gap and the permittivities, and pydefect 0.10.1 for the correction", "known_error": "This sort of defect wasn't checked systematically, but donors' levels deeper than 0.1 eV were 0.4 eV from measured ones on average, and anion vacancies' 0.2 eV."}, "notes": ["Charges from +2 to 0 were calculated, in a supercell of 48 atoms whose images lie 10.5 Å apart. There, at one mean-value k-point, away from Γ, VASP relaxed eleven defect structures with PBEsol, and then, with r²SCAN, the best at each charge that the defect held. A relaxation stops, often at its first step in the second functional, once it is predicted to gain under 4 meV more in the first or 8 meV in the second, and that gain is counted. One that runs out of steps may have up to 50 meV left. The size correction (after Kumagai and Oba) uses a static permittivity of 10.4 to 10.5 by axis.", "Only the nearest neighbours are listed, so longer bonds may be left out.", "The remaining notes are on the crystal's structure and ground state.", "The gap in r²SCAN is typically 20 to 30% too narrow, by our tests."], "caution": "Some of these results are doubtful; see the notes after them.", "structure": {"cell": {"a": 6.87, "b": 11.917, "c": 6.865, "beta": 109.34}, "sites": [["In", "4a", 0, 0.0863, 0], ["Al", "4a", 0.0002, 0.4172, 1], ["Al", "4a", 0.0007, 0.2535, 0.5006], ["P", "4a", 0.1067, 0.4179, 0.3672], ["P", "4a", 0.1331, 0.2609, 0.869], ["P", "4a", 0.137, 0.093, 0.3906]], "relaxed_in": "r²SCAN", "starting_structure": "a calculated one from the Alexandria database"}, "values": {"host_band_gap_eV": 2.46, "stable_charges": [2, 1, 0], "further_charges_may_be_stable": true, "transition_levels": [{"charges": "+2/+1", "above_valence_band_eV": 1.2, "below_conduction_band_eV": 1.27}, {"charges": "+1/0", "above_valence_band_eV": 1.45, "below_conduction_band_eV": 1.02}]}, "ground_state": {"method": "r²SCAN", "program": "our DFT code", "energy_above_hull_meV_per_atom": 3, "magnetic_order": "none"}, "notes_on_the_results": {"notes": ["VASP then ran DD-RSH-CAM on three of the defect's structures and on the perfect cell, with the atoms held. Those are the states that were stable in r²SCAN or might become so, and the hybrid hasn't tested any other charge. The valence-band top is the perfect cell's highest level, moved by r²SCAN's step from its k-point to the true top, and the gap of 2.5 eV is DD-RSH-CAM's by our DFT code. DD-RSH-CAM's share of exact exchange falls from 100% at short range to 12% at long range, which is the inverse of the crystal's electronic permittivity, and is half way between at 0.4 Å.", "As the Fermi level rises through the gap, the defect's charge goes from +2 to +1, then 0. (+2/+1) lies 1.20 eV above the valence-band top and 1.27 eV below the conduction-band bottom. (+1/0) lies 1.45 eV above the valence-band top and 1.02 eV below the conduction-band bottom. No negative state was found to be stable in the gap.", "Counting from the valence-band top, the study from r²SCAN's energies, in HSE06's gap of 2.3 eV, has (+2/+1) at 1.03 eV; (+1/0) at 1.36 eV. That puts (+2/+1) 1.29 eV and (+1/0) 0.96 eV below HSE06's conduction-band bottom.", "At a charge of +2, it has 4 P at 2.24 to 2.29 Å, where In had 4 P at 2.55 Å. At a charge of +1, with one unpaired electron and 67% of the atoms' spin on three P, it has 4 P at 2.28 to 2.47 Å, where In had 4 P at 2.55 Å. At a charge of 0, it has 4 P at 2.31 to 2.73 Å, where In had 4 P at 2.55 Å.", "No run was made at a negative charge, since the search stops where PBEsol shows no level of the defect's own for more electrons, so such a state isn't ruled out."]}, "run_times": {"this_property": ["Our DFT code, r²SCAN DFPT permittivity and Born charges with their ground state (12 atoms, 4×4×4 k-mesh, 6×6×6 k-mesh for the density and further k-points of its own for the field's response): 79 s on 16 vCPUs (AMD EPYC).", "Our DFT code, RPA@r²SCAN dielectric matrix at one q-point with its ground state (12 atoms, 3 k-points, 1,106 empty bands, 150 eV screening cutoff): 45 s on 16 vCPUs (AMD EPYC).", "Our DFT code, DD-RSH-CAM single point (12 atoms, 36 k-points): 57 s on 16 vCPUs (Intel Xeon 6975P-C).", "Our DFT code, r²SCAN single point (12 atoms, 36 k-points): 9 s on 4 vCPUs (Intel Xeon 6975P-C).", "Our DFT code, HSE06 single point (12 atoms, 36 k-points): 42 s on 16 vCPUs (AMD EPYC).", "Our DFT code, r²SCAN single point with band energies (12 atoms, 80 k-points, bands at 4 k-points): 13 s on 4 vCPUs (Intel Xeon Platinum 8375C).", "Our DFT code, r²SCAN DFPT Γ-point phonons, permittivity and Born charges with their ground state (12 atoms, 4×4×4 k-mesh, 6×6×6 k-mesh for the density and further k-points of its own for the field's response): 7 s on one H100 GPU.", "pydefect, finite-size charge corrections, 10 runs: 2 to 3 s each on 4 vCPUs, summing to 22 s.", "Its runs, timed or not, include those on the perfect crystal, and the semilocal search for the defect's structures."]}}